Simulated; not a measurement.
{"material": "amorphous SiO₂/largely crystalline HfO₂ with an oxide layer of 50% In and 50% Th", "family": "dipole layers between amorphous silica and largely crystalline hafnia", "design": {"dopant": "Th", "codopant": "In", "share": 50}, "added_cations_1e14_per_cm2": {"In": 3.63, "Th": 3.63}, "method": "Learned potentials made this structure. NEP89 quenched the two films, and PET-MAD relaxed them, and then, with every mass set to 25 u, melted the middle of the stack at 5000 K, held it at 3200 K for 4.5 ps, cooled it to 1400 K in 9 ps and then to 100 K, and relaxed it. r²SCAN at 500 eV (PAW, Γ point, dipole correction) then relaxed it for up to 12 steps, towards 0.12 eV/Å. Atoms tagged 0 stayed where the potentials put them, and those tagged 2 moved as one body. The undoped stacks' and crystalline oxides' values were calculated beforehand in the DFT code, with the same PAW files. A threshold shift is the vacuum step of a blank, which is the same stack with a layer of HfO₂, less this stack's.", "check_against_measurements": "This method missed its check: for six elements, differences between mean shifts were 0.32 V off, where 0.25 was allowed and predicting no change gives 0.44. That supports a large change's direction, and not its size. The other quantities are unchecked. No measured shift was compared for In. No measured shift was compared for Th.", "limits": "There is no silicon channel, gate metal or fixed charge, and the layer was put at the interface by hand. The potentials have no explicit long-range electrostatics. PET-MAD's energies favour large dipoles more than r²SCAN's do, so it probably exaggerates differences between layers. The slab's free faces can set its gap. The melt's height is fixed by an assumed volume for each oxide, which the added thickness mostly repeats.", "note": "This is one small glass. Its step scatters from glass to glass by 0.6 to 1.2 V, depending on the layer, so only the mean of many is a prediction. A state's shares are as the DFT code divides it among the atoms, and another division would give other shares.", "zero_of_the_shifts": "The blank only adds HfO₂ to HfO₂, which should shift nothing, yet its vacuum step lies 0.26 ± 0.05 V from that of the stack with no layer, for an unknown cause. So the zero of these shifts is unsure by about that much, and those from the blank were mostly more negative than the measured ones. This layer's mean shift is negative from the blank and positive from the stack with no layer, so the calculation doesn't show which way it moves a threshold.", "threshold_shift_of_all_cells_V": {"mean": -0.2, "standard_error": 0.065, "cells": 126, "mean_from_the_stack_with_no_layer": 0.063}, "r2SCAN": {"vacuum_step_hafnia_less_silica_eV": -0.745, "slab_gap_eV": 3.678, "highest_filled_state_shares": {"Si": 0.0, "O": 0.95, "Hf": 0.04, "In": 0.0, "Th": 0.01}, "lowest_empty_state_shares": {"Si": 0.06, "O": 0.56, "Hf": 0.01, "In": 0.34, "Th": 0.02}, "threshold_shift_V": -0.496, "largest_force_left_eV_per_angstrom": 0.112, "dopants": {"In": {"effective_coordination_number": 4.84, "oxygen_bond_angstrom": 2.126, "share_of_its_oxygens_on_Si": 0.63, "share_of_its_oxygens_on_Hf": 0.47}, "Th": {"effective_coordination_number": 5.35, "oxygen_bond_angstrom": 2.323, "share_of_its_oxygens_on_Si": 0.68, "share_of_its_oxygens_on_Hf": 0.52}}, "Si_O_Si_bridges": 36, "oxygens_on_one_Si": 24, "O_O_bonds": 0}, "structure_from_the_learned_potentials": {"cell_angstrom": [10.5, 10.5, 29.0], "elements": "Si Si O O O O Si Si O Si Si Si O O Si O O O O O Si Si Si O Si Si O O Si Si O Si O O O O O Si Si O O O O O O O O O O O Si O Si O O O Si O O O Si O O O O O O O O Si Si O O O O O Hf Hf Hf O O O Hf O O O O O Hf O Hf O Hf O O O O Hf O O Hf O Hf Hf Hf O O Hf Hf O Hf O O O O O Hf O O O O O Hf Hf Hf O Hf O Hf O O O O O O Hf O O O O O Hf O Hf O O In In O Th O O O O O O Th O Th O In O In O Th O", "tags": "1110111010001000001010101001111100010000111001100100101001011110011001011121111112121222212121211222122211121122221211122121211222111122222211211111111111111111111111", "positions_angstrom": [[0.26, 10.438, 10.977], [8.349, 0.843, 9.2], [0.328, 5.616, 12.362], [2.651, 1.291, 7.193], [5.969, 8.51, 11.959], [8.338, 7.482, 12.63], [5.157, 8.596, 13.366], [8.625, 1.405, 6.084], [1.594, 7.168, 14.895], [2.862, 2.906, 7.124], [1.826, 6.92, 8.477], [10.411, 3.842, 6.034], [4.124, 7.333, 13.573], [6.499, 3.457, 7.357], [7.624, 4.631, 7.401], [4.256, 3.054, 6.202], [7.015, 5.874, 6.577], [8.949, 10.359, 5.661], [2.719, 5.225, 12.881], [7.37, 8.236, 5.536], [0.032, 7.226, 15.588], [3.783, 0.12, 7.231], [2.86, 4.417, 9.938], [3.461, 9.398, 6.2], [7.116, 7.425, 11.557], [7.291, 8.768, 8.742], [8.755, 1.414, 7.727], [0.139, 1.631, 18.837], [0.778, 1.568, 13.388], [7.813, 2.413, 11.834], [10.498, 1.172, 12.019], [1.392, 4.377, 12.412], [2.096, 7.242, 5.331], [6.136, 8.044, 7.852], [7.091, 1.838, 5.598], [5.286, 9.77, 17.842], [9.135, 4.276, 6.947], [0.604, 6.722, 5.818], [6.324, 7.329, 6.388], [3.176, 3.6, 8.582], [8.768, 2.051, 16.831], [3.621, 0.795, 15.618], [8.038, 2.068, 10.213], [7.843, 4.937, 8.965], [9.776, 2.42, 5.452], [7.548, 7.891, 10.066], [1.532, 8.388, 9.076], [1.421, 3.504, 6.617], [3.222, 7.095, 7.653], [8.757, 3.587, 12.384], [3.409, 7.758, 6.175], [8.639, 8.682, 7.783], [7.279, 1.454, 16.671], [4.869, 7.239, 5.666], [3.094, 8.588, 11.075], [10.0, 7.893, 5.553], [8.78, 8.806, 6.134], [1.682, 0.167, 10.223], [7.026, 10.352, 8.99], [2.1, 5.849, 9.657], [3.69, 0.865, 13.972], [4.315, 4.629, 10.62], [6.299, 3.079, 11.7], [5.224, 0.85, 7.006], [3.758, 9.966, 8.692], [2.169, 0.731, 13.401], [1.834, 3.697, 10.976], [0.204, 5.249, 5.197], [0.657, 6.54, 7.435], [2.626, 9.42, 9.765], [5.748, 2.313, 6.485], [9.543, 10.479, 9.898], [6.833, 6.203, 20.181], [6.882, 1.187, 18.239], [7.932, 2.837, 23.797], [1.17, 9.751, 20.177], [7.706, 8.052, 19.569], [5.509, 4.674, 19.552], [3.312, 7.866, 20.03], [5.475, 6.587, 16.448], [4.718, 4.116, 17.831], [2.683, 6.341, 23.791], [0.372, 8.07, 19.034], [10.374, 2.839, 23.74], [2.002, 2.963, 20.048], [7.934, 6.335, 23.792], [2.676, 9.84, 23.795], [10.328, 8.092, 21.783], [9.079, 8.088, 23.37], [1.537, 0.176, 17.482], [6.492, 9.836, 22.27], [3.749, 1.397, 18.289], [9.08, 1.086, 23.372], [2.495, 8.285, 18.275], [7.605, 4.583, 21.98], [6.424, 8.579, 14.419], [2.503, 5.75, 17.246], [3.826, 1.088, 23.37], [5.078, 1.086, 21.785], [7.607, 1.084, 21.984], [3.346, 9.864, 17.282], [5.079, 8.086, 21.783], [3.826, 8.089, 23.367], [3.829, 4.588, 23.372], [1.961, 1.014, 19.415], [6.7, 9.846, 20.195], [7.409, 7.882, 17.688], [1.243, 6.341, 22.264], [5.296, 0.786, 19.517], [9.325, 6.822, 19.677], [6.492, 6.335, 22.269], [7.606, 8.088, 21.982], [5.078, 4.587, 21.787], [10.33, 1.088, 21.784], [1.849, 3.074, 17.039], [10.375, 6.34, 23.737], [3.467, 6.525, 15.799], [0.111, 7.515, 17.166], [5.847, 2.736, 20.154], [2.356, 8.092, 21.976], [2.358, 1.091, 21.979], [9.238, 9.327, 19.198], [6.492, 2.834, 22.27], [6.25, 4.708, 16.365], [1.24, 9.841, 22.265], [8.577, 3.056, 20.273], [1.756, 4.446, 18.551], [10.37, 9.841, 23.74], [1.243, 2.84, 22.267], [2.681, 2.84, 23.796], [4.278, 2.315, 13.607], [7.3, 0.014, 15.852], [10.364, 4.582, 18.457], [6.19, 2.566, 16.119], [5.117, 9.836, 23.738], [9.08, 4.585, 23.368], [5.123, 2.836, 23.744], [5.125, 6.34, 23.743], [7.928, 9.837, 23.803], [2.357, 4.59, 21.98], [3.706, 9.988, 19.876], [8.777, 4.845, 19.54], [10.329, 4.586, 21.782], [6.109, 8.609, 16.453], [4.292, 4.595, 15.313], [7.779, 1.027, 12.686], [0.28, 1.68, 16.658], [3.888, 2.697, 16.512], [1.051, 3.171, 13.438], [1.832, 7.513, 12.572], [1.541, 6.644, 20.08], [4.199, 6.194, 19.655], [7.251, 4.692, 18.177], [6.539, 5.905, 11.659], [0.261, 9.111, 11.934], [6.866, 4.898, 14.435], [8.526, 9.805, 13.826], [9.676, 5.943, 15.146], [4.966, 4.409, 13.102], [10.367, 1.08, 14.641], [8.749, 5.42, 13.383], [3.99, 8.529, 15.952], [6.331, 4.469, 10.121], [4.447, 10.048, 13.419], [8.767, 1.034, 19.673], [9.895, 8.568, 14.874]]}, "structure_after_r2SCAN": {"cell_angstrom": [10.5, 10.5, 29.0], "elements": "Si Si O O O O Si Si O Si Si Si O O Si O O O O O Si Si Si O Si Si O O Si Si O Si O O O O O Si Si O O O O O O O O O O O Si O Si O O O Si O O O Si O O O O O O O O Si Si O O O O O Hf Hf Hf O O O Hf O O O O O Hf O Hf O Hf O O O O Hf O O Hf O Hf Hf Hf O O Hf Hf O Hf O O O O O Hf O O O O O Hf Hf Hf O Hf O Hf O O O O O O Hf O O O O O Hf O Hf O O In In O Th O O O O O O Th O Th O In O In O Th O", "tags": "1110111010001000001010101001111100010000111001100100101001011110011001011121111112121222212121211222122211121122221211122121211222111122222211211111111111111111111111", "positions_angstrom": [[0.251, 10.567, 10.962], [8.319, 0.881, 9.207], [0.299, 5.723, 12.317], [2.651, 1.291, 7.193], [5.934, 8.668, 11.912], [8.274, 7.598, 12.646], [5.112, 8.832, 13.31], [8.625, 1.405, 6.084], [1.575, 7.375, 14.876], [2.862, 2.906, 7.124], [1.826, 6.92, 8.477], [10.411, 3.842, 6.034], [4.077, 7.577, 13.552], [6.499, 3.457, 7.357], [7.624, 4.631, 7.401], [4.256, 3.054, 6.202], [7.015, 5.874, 6.577], [8.949, 10.359, 5.661], [2.703, 5.371, 12.818], [7.37, 8.236, 5.536], [0.022, 7.447, 15.572], [3.783, 0.12, 7.231], [2.84, 4.432, 9.929], [3.461, 9.398, 6.2], [7.07, 7.55, 11.567], [7.291, 8.768, 8.742], [8.755, 1.414, 7.727], [0.106, 2.064, 18.742], [0.723, 1.738, 13.354], [7.794, 2.55, 11.786], [10.515, 1.353, 11.943], [1.381, 4.501, 12.388], [2.096, 7.242, 5.331], [6.136, 8.044, 7.852], [7.091, 1.838, 5.598], [5.193, 10.065, 17.843], [9.135, 4.276, 6.947], [0.604, 6.722, 5.818], [6.324, 7.329, 6.388], [3.176, 3.6, 8.582], [8.706, 2.342, 16.772], [3.632, 1.129, 15.542], [8.008, 2.137, 10.178], [7.843, 4.937, 8.965], [9.776, 2.42, 5.452], [7.563, 7.93, 10.074], [1.534, 8.393, 9.07], [1.421, 3.504, 6.617], [3.222, 7.095, 7.653], [8.728, 3.727, 12.357], [3.409, 7.758, 6.175], [8.639, 8.682, 7.783], [7.205, 1.774, 16.585], [4.869, 7.239, 5.666], [3.084, 8.681, 11.072], [10.0, 7.893, 5.553], [8.78, 8.806, 6.134], [1.656, 0.226, 10.158], [7.026, 10.352, 8.99], [2.054, 5.838, 9.633], [3.65, 1.107, 13.897], [4.288, 4.722, 10.577], [6.286, 3.221, 11.662], [5.224, 0.85, 7.006], [3.758, 9.966, 8.692], [2.114, 0.904, 13.398], [1.831, 3.736, 10.995], [0.204, 5.249, 5.197], [0.657, 6.54, 7.435], [2.602, 9.463, 9.749], [5.748, 2.313, 6.485], [9.518, 10.54, 9.91], [6.826, 6.65, 20.102], [6.786, 1.56, 18.152], [7.906, 3.296, 23.724], [1.128, 10.196, 20.106], [7.699, 8.506, 19.511], [5.488, 5.111, 19.478], [3.286, 8.31, 19.968], [5.478, 6.915, 16.373], [4.734, 4.476, 17.768], [2.656, 6.801, 23.717], [0.346, 8.511, 18.962], [10.347, 3.299, 23.666], [1.98, 3.389, 19.966], [7.908, 6.795, 23.719], [2.649, 10.3, 23.721], [10.301, 8.552, 21.71], [9.052, 8.548, 23.296], [1.494, 0.562, 17.398], [6.465, 10.296, 22.196], [3.717, 1.777, 18.198], [9.053, 1.545, 23.298], [2.452, 8.708, 18.226], [7.578, 5.043, 21.907], [6.36, 8.842, 14.377], [2.533, 6.123, 17.233], [3.799, 1.547, 23.296], [5.051, 1.546, 21.712], [7.58, 1.544, 21.91], [3.296, 10.231, 17.174], [5.052, 8.545, 21.71], [3.799, 8.549, 23.293], [3.802, 5.048, 23.298], [1.928, 1.436, 19.334], [6.685, 10.296, 20.126], [7.378, 8.264, 17.641], [1.216, 6.801, 22.19], [5.236, 1.202, 19.465], [9.313, 7.284, 19.638], [6.466, 6.795, 22.195], [7.579, 8.547, 21.908], [5.051, 5.046, 21.713], [10.303, 1.547, 21.711], [1.791, 3.46, 16.958], [10.348, 6.8, 23.664], [3.475, 6.84, 15.746], [0.093, 7.809, 17.132], [5.836, 3.176, 20.082], [2.329, 8.551, 21.902], [2.33, 1.55, 21.905], [9.204, 9.78, 19.076], [6.464, 3.293, 22.196], [6.256, 5.043, 16.331], [1.213, 10.301, 22.191], [8.588, 3.51, 20.211], [1.682, 4.835, 18.465], [10.343, 10.301, 23.666], [1.216, 3.299, 22.193], [2.654, 3.3, 23.722], [4.192, 2.55, 13.462], [7.21, 0.311, 15.808], [10.3, 5.033, 18.384], [6.147, 2.891, 16.002], [5.09, 10.296, 23.664], [9.052, 5.044, 23.294], [5.096, 3.296, 23.67], [5.098, 6.8, 23.67], [7.901, 10.296, 23.729], [2.33, 5.049, 21.907], [3.65, 10.448, 19.885], [8.748, 5.311, 19.507], [10.302, 5.045, 21.708], [6.055, 8.955, 16.424], [4.272, 4.904, 15.253], [7.752, 1.174, 12.644], [0.23, 2.042, 16.571], [3.836, 3.067, 16.452], [1.008, 3.339, 13.453], [1.773, 7.639, 12.555], [1.519, 7.1, 20.026], [4.193, 6.641, 19.601], [7.24, 5.1, 18.12], [6.431, 6.059, 11.612], [0.242, 9.27, 11.943], [6.878, 5.155, 14.39], [8.489, 9.982, 13.811], [9.701, 6.129, 15.147], [4.973, 4.604, 13.075], [10.285, 1.281, 14.591], [8.778, 5.563, 13.382], [3.941, 8.859, 15.886], [6.29, 4.597, 10.099], [4.425, 10.301, 13.332], [8.718, 1.498, 19.576], [9.89, 8.76, 14.82]]}, "run_times": ["melt and quench of 2 cells with the learned potential PET-MAD, 64 runs (166 atoms): 2,127 to 7,478 s each on 4 vCPUs (AMD EPYC, Intel Xeon).", "r²SCAN relaxation, 128 runs (166 atoms): 109 to 1,569 s each on 16 vCPUs (AMD EPYC, Intel Xeon).", "HSE06 single point, 4 runs (166 atoms): 486 to 1,029 s each on 16 vCPUs (AMD EPYC, Intel Xeon)."]}